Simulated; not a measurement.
{"formula": "SrPbCl4", "space_group": "I4_1/amd", "property": "effective masses", "method": {"name": "r²SCAN+rVV10 without spin–orbit coupling or phonons, as the bare bands' conductivity masses, averaged over each edge's carriers at 300 K", "program": "The DFT code and BoltzTraP2 26.3.1", "known_error": "Without spin–orbit coupling, masses in compounds of Tl, Pb, Bi, Po or At can be far off, and in our tests on two lead chalcogenides were about four times the measured ones or more."}, "notes": ["A carrier's mass is the harmonic mean over directions.", "The distance to the next band is the least at one k-point, among the states within 0.1 eV of the edge.", "Spin–orbit coupling on its heavy atoms can change the masses markedly.", "Spin–orbit coupling splits a degenerate valence top, and can make the holes' density-of-states mass lighter.", "Values are capped at 50 mₑ. A heavier mass is only rough, and the interpolation's noise can make it far too light.", "Coordinates of k are in the reciprocal axes of the conventional cell.", "The remaining notes are on the crystal's structure and ground state.", "Without spin–orbit coupling, the gap in r²SCAN+rVV10 of a halide of Tl or Pb is typically about 10% too narrow.", "With spin–orbit coupling a gap in r²SCAN+rVV10 is usually too narrow, so it needn't be nearer the real one than the gap without."], "caution": "Some of these results are doubtful; see the notes after them.", "structure": {"origin_choice": 2, "cell": {"a": 6.954, "c": 13.906}, "sites": [["Sr", "4a", 0, 0.75, 0.125], ["Pb", "4b", 0, 0.25, 0.375], ["Cl", "16f", 0.2495, 0, 0]], "relaxed_in": "r²SCAN+rVV10", "starting_structure": "a calculated one from the Alexandria database"}, "values": {"electron_mass_mₑ": 0.94, "electron_masses_by_direction_mₑ": {"in the ab plane": 0.63, "along c": "over 50"}, "electron_density_of_states_mass_mₑ": 3.9, "effective_density_of_conduction_states_at_300_K_per_cm3": 1.9e+20, "conduction_bottom_at": "near k = (0.5, 0, 0)", "distance_to_the_next_conduction_band_eV": 0.59, "hole_mass_mₑ": 1.8, "hole_masses_by_direction_mₑ": {"in the ab plane": 1.3, "along c": 5.2}, "hole_density_of_states_mass_mₑ": 4.3, "effective_density_of_valence_states_at_300_K_per_cm3": 2.3e+20, "valence_top_at": "zone-boundary point k = (0.5, 0.5, 0.5)", "distance_to_the_next_valence_band_eV": 0.0}, "ground_state": {"method": "r²SCAN+rVV10", "program": "dft", "energy_above_hull_meV_per_atom": 20, "magnetic_order": "none"}, "notes_on_the_results": {"notes": ["Electrons, whose edge lies at a point near k = (0.5, 0, 0): 0.63 mₑ in the ab plane and 460 along c, with a harmonic mean of 0.94. Their density-of-states mass, with all bands and valleys, is 3.90 mₑ. At the edge's own wavevector, the next band lies 0.84 eV higher. Among the states within 0.1 eV of the edge, that vertical distance falls to about 0.59 eV.", "Two bands meet at the valence top, to within 5 meV.", "With spin–orbit coupling the conduction bottom is at Γ, so the electrons' masses may differ from these."]}, "run_times": {"this_property": ["r²SCAN+rVV10 single point with band energies, 2 runs (12 atoms, 32 k-points): 5 s (bands at 1 k-point) and 19 s (bands at 20 k-points) on 4 vCPUs.", "r²SCAN+rVV10 single point with band energies, 5 runs (12 atoms, 32 k-points): from 14 s (bands at 136 k-points) to 30 s (bands at 320 k-points) on 16 vCPUs (Intel Xeon), summing to 99 s.", "BoltzTraP2, band interpolation and Boltzmann transport (12 atoms, 10 bands, 551 irreducible k-points): 13 s on 4 vCPUs (AMD EPYC).", "Together these used 29 vCPU-minutes."]}}